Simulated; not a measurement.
{"formula": "TmPdZn", "space_group": "Pnma", "property": "electric field gradients and quadrupole couplings", "method": {"name": "r²SCAN", "program": "our DFT code", "known_error": "In our tests on 74 crystals, 83 quadrupole couplings of various elements lay typically 10% from the measured ones, and within 25% four times in five, though small ones can be far off."}, "notes": ["The gradients are for atoms at rest. Vzz is the tensor's principal value of largest size. A coupling is the size of eQVzz/h, for the isotope's tabulated quadrupole moment Q (Stone, IAEA, INDC(NDS)-0833, 2021).", "The gradient at Pd is what is left of large parts that cancel. In our repeats of gradients over 0.3 × 10²¹ V/m² that passed our other checks, our DFT code's and VASP's sizes differed by over a quarter at 3 of 36 sites of Pd and 12 of 55 of Pt.", "In our tests on five metals of lanthanides with 4f in the core, each relaxed in both codes, our DFT code's and VASP's gradients at atoms other than the lanthanide and Pt differed by up to a quarter, and small ones and their asymmetries by more.", "Any hyperfine field from the 4f moments of Tm is left out.", "The remaining notes are on the crystal's structure and ground state.", "Tm is calculated as trivalent, with its 4f electrons held in the core, so their moment and levels are left out. Its PAW file is pslibrary's, regenerated with an added f projector that was set by agreement with VASP."], "caution": "Some of these results are doubtful; see the notes after them.", "structure": {"cell": {"a": 6.929, "b": 3.966, "c": 8.13}, "sites": [["Tm", "4c", 0.0548, 0.25, 0.1891], ["Pd", "4c", 0.2422, 0.25, 0.8786], ["Zn", "4c", 0.1275, 0.25, 0.564]], "relaxed_in": "r²SCAN", "starting_structure": "a calculated one from the Materials Project"}, "values": {"sites": {"Tm": {"Vzz_1e21_V_per_m2": null}, "Pd": {"Vzz_1e21_V_per_m2": 12.3, "asymmetry": 0.94, "isotope": "105Pd", "quadrupole_coupling_size_MHz": 197, "highest_NQR_line_MHz": 52.6}, "Zn": {"Vzz_1e21_V_per_m2": -2.82, "asymmetry": 0.17, "Vzz_axis": "at 51° to its shortest bond (to Pd)", "isotope": "67Zn", "quadrupole_coupling_size_MHz": 8.32, "highest_NQR_line_MHz": 2.48}}}, "ground_state": {"method": "r²SCAN", "program": "our DFT code", "energy_above_hull_meV_per_atom": 0, "magnetic_order_without_4f_moments": "none"}, "notes_on_the_results": {"notes": ["In 10²¹ V/m², Vzz comes out as +8.88 (asymmetry 0.18) at Tm. That isn't given as a value, since the 4f electrons are frozen as a round shell, which leaves out their own gradient.", "At Pd, a coarser mesh of k-points may change the gradient by up to a quarter, or by 0.04 × 10²¹ V/m² where it is small.", "Where the asymmetry is near 1, Vzz's sign and axis say little.", "The remaining notes are on the crystal's structure and ground state.", "An estimate puts this formula's other structure higher. It rests on a stored DFT result in VASP's r²SCAN, shifted by a fit to the scale of our DFT code's r²SCAN. Only the shift depends on a structure that a learned potential relaxed."]}, "run_times": {"this_property": ["Our DFT code, r²SCAN single point with electric field gradients (12 atoms, 840 k-points): 21 s on 16 vCPUs (AMD EPYC).", "Our DFT code, r²SCAN single point with electric field gradients (12 atoms, 396 k-points): 32 s on 4 vCPUs (AMD EPYC).", "Together these used 7.7 vCPU-minutes."]}}